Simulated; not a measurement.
{"series": "Ions by the loss of Cl from MCl5(NHMe2), in the gas", "what_changes": "the central atom, M", "about": "These values are gathered from the members' own records, and the series may have further members that aren't given here. A pair of members is compared in the methods that have both. The methods disagree on it if two put it in opposite orders, each by more than any stated margin, and it's otherwise too close to tell if one is within that margin. Signs are counted likewise. A percentage is null where the mean size is within the margin. Agreement between methods doesn't show that they're right.", "quantities": [{"quantity": "the threshold at 0 K of dissociative attachment, with the electron on what is lost, in eV"}, {"quantity": "the threshold at 0 K of dissociative ionisation, in eV", "methods_and_checks": ["A threshold is the least energy that an electron has to bring for the parts at rest, with no barrier or resonance calculated, and a negative one means that the step gives out energy. Single points in PySCF, in a triple-zeta basis with diffuse functions (quadruple zeta for CCSD(T)), on ωB97X-D3(BJ) structures, with a shared spin–orbit shift and, unless the value is vertical, zero-point energy. A member may never have been made. Each ion has the lowest form that any start reached. Other isomers weren't searched for, and may lie lower. The check that follows covers only the members that are marked as within it. On 16 measured thresholds of dissociative ionisation (of halomethanes, three hydrides and three carbonyls), ωB97M-V is off by a mean of 0.25 eV (2.1%), which passes the limit of 3% that was set beforehand, as do its trends."], "members": [{"member": "e⁻ + NbCl5(NHMe2) → NbCl4(NHMe2)⁺ + Cl + 2 e⁻", "ωB97M-V": 10.13, "PBE0-D3(BJ)": 10.08, "r²SCAN-D4": 10.14, "B2GP-PLYP-D3(BJ)": 10.09}, {"member": "e⁻ + TaCl5(NHMe2) → TaCl4(NHMe2)⁺ + Cl + 2 e⁻", "ωB97M-V": 10.28, "PBE0-D3(BJ)": 10.21, "r²SCAN-D4": 10.25, "B2GP-PLYP-D3(BJ)": 10.23}, {"member": "e⁻ + MoCl5(NHMe2) → MoCl4(NHMe2)⁺ + Cl + 2 e⁻", "ωB97M-V": 9.96, "PBE0-D3(BJ)": 9.91, "r²SCAN-D4": 9.97, "B2GP-PLYP-D3(BJ)": 9.92}, {"member": "e⁻ + WCl5(NHMe2) → WCl4(NHMe2)⁺ + Cl + 2 e⁻", "ωB97M-V": 10.17, "PBE0-D3(BJ)": 10.11, "r²SCAN-D4": 10.15, "B2GP-PLYP-D3(BJ)": 10.13}], "agreement": {"margin": 0.05, "all methods": {"on_each_member's_sign": {"agree": 4, "disagree": 0}, "on_each_pair's_order": {"agree": 5, "disagree": 0, "too_close_to_tell": 1}}, "PBE0-D3(BJ) against ωB97M-V": {"on_each_member's_sign": {"agree": 4, "disagree": 0}, "on_each_pair's_order": {"agree": 5, "disagree": 0, "too_close_to_tell": 1}, "mean_difference": -0.0575, "mean_absolute_difference_as_percent_of_the_mean_size": 0.6, "mean_absolute_difference_in_changes_between_members_as_percent_of_their_mean_size": 7.0}, "r²SCAN-D4 against ωB97M-V": {"on_each_member's_sign": {"agree": 4, "disagree": 0}, "on_each_pair's_order": {"agree": 5, "disagree": 0, "too_close_to_tell": 1}, "mean_difference": -0.0075, "mean_absolute_difference_as_percent_of_the_mean_size": 0.2, "mean_absolute_difference_in_changes_between_members_as_percent_of_their_mean_size": 15.0}, "B2GP-PLYP-D3(BJ) against ωB97M-V": {"on_each_member's_sign": {"agree": 4, "disagree": 0}, "on_each_pair's_order": {"agree": 5, "disagree": 0, "too_close_to_tell": 1}, "mean_difference": -0.0425, "mean_absolute_difference_in_changes_between_members_as_percent_of_their_mean_size": 3.0}}}, {"quantity": "the threshold at 0 K of dissociative attachment, with the electron on what remains, in eV"}]}